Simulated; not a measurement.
{"formula": "NaBa3Eu3Si6O20", "space_group": "Ama2", "property": "band gap and magnetic moments under pressure", "method": {"name": "r²SCAN, from cells of slightly less and more volume with the shape and atoms relaxed, at 0 K", "program": "dft", "known_error": "In our tests of r²SCAN on nine mostly stiff crystals without moments, the gap's dE/d ln V was on average 1.0 eV from the measured one and its dE/dP 7 meV per GPa, though a soft crystal's error per GPa can be many times that, and those tests say nothing of a magnet's slopes."}, "notes": ["The remaining notes are on the crystal's structure and ground state.", "r²SCAN puts Eu's filled 4f levels too high, which narrows the gap of a compound of divalent Eu or closes it, and its volume can be 5% too small. It also binds trivalent Eu too weakly, by about 0.6 eV for each Eu atom beyond its usual error, in our test against measurement.", "Beside the open 4f shell of trivalent Ce, Eu or Yb, the gap in r²SCAN usually opens at the 4f levels, and was 4 to 8 times too narrow in our tests on five oxides.", "r²SCAN can choose the wrong magnetic order, or give one to a crystal that really has none."], "caution": "The crystal's structure or ground state is in some doubt; see the notes after the results.", "structure": {"cell": {"a": 14.785, "b": 23.981, "c": 5.559}, "sites": [["Na", "4b", 0.25, 0.1121, -0.0034], ["Ba", "4b", 0.25, 0.4186, 0.073], ["Ba", "8c", 0.1133, 0.2564, 0.0696], ["Eu", "4a", 0, 0, 0.6482], ["Eu", "8c", 0.0321, 0.3894, 0.6422], ["Si", "4b", 0.25, 0.1891, 0.5465], ["Si", "4b", 0.25, 0.3194, 0.6042], ["Si", "8c", 0.057, 0.151, 0.6033], ["Si", "8c", 0.1401, 0.5007, 0.5855], ["O", "4b", 0.25, 0.0147, 0.0831], ["O", "4b", 0.25, 0.19, 0.2617], ["O", "4b", 0.25, 0.251, 0.6766], ["O", "4b", 0.25, 0.3235, 0.3161], ["O", "8c", 0.0018, 0.1728, 0.8363], ["O", "8c", 0.0318, 0.1891, 0.3714], ["O", "8c", 0.0327, 0.0887, 0.5161], ["O", "8c", 0.0863, 0.0557, 0], ["O", "8c", 0.1106, 0.4741, 0.8412], ["O", "8c", 0.1164, 0.4528, 0.3842], ["O", "8c", 0.1625, 0.3445, 0.745], ["O", "8c", 0.1651, 0.157, 0.6752]], "relaxed_in": "r²SCAN", "starting_structure": "a measured one from the Crystallography Open Database"}, "values": {"gap_slope_with_pressure_meV_per_GPa": 15.4, "gap_slope_with_log_volume_eV": -1.4, "least_direct_gap_slope_with_log_volume_eV": -1.47, "log_moment_slope_with_log_volume": 0.13, "hydrostatic_bulk_modulus_GPa": 90.8}, "ground_state": {"method": "r²SCAN", "program": "dft", "energy_above_hull_meV_per_atom": 0, "band_gap_eV": 0.46, "magnetic_order": "ferromagnetic", "kind_of_order_is_decided_in_this_method": false}, "notes_on_the_results": {"notes": ["With 2% less and more volume (steps of 0.02 in ln V), and the shape and atoms relaxed, in the same magnetic order, the pressure changes by +1.90 and −1.73 GPa, which is a bulk modulus of 90.8 GPa. Each 1% of volume changes a by 0.26%, b by 0.35% and c by 0.40%.", "The r²SCAN gap changes by +28 meV when squeezed and by −28 meV when stretched, so dE/d ln V is −1.40 eV and dE/dP is 15.4 meV per GPa.", "The least direct gap changes by +29 meV when squeezed and by −30 meV when stretched, so its dE/d ln V is −1.47 eV and its dE/dP is 16.2 meV per GPa.", "The integral of the spin density's size, which is 0.57 μB per atom, changes by −0.25% when squeezed and by +0.28% when stretched, so d ln m/d ln V is 0.13. The net moment doesn't change.", "The remaining notes are on the crystal's structure and ground state.", "Its Eu has a moment of about 6 μB, which marks it as trivalent, or nearly so. The real trivalent ion has no moment in its ground state, since its orbital moment, which is left out here, cancels its spin. r²SCAN also puts its one empty majority-spin 4f level at or just above the Fermi level, which closes any real gap or makes it far too narrow.", "The magnetic order is undecided, since the lowest states are too close to rank with confidence."]}, "run_times": {"this_property": ["r²SCAN relaxation in a fixed cell, 6 runs (66 atoms, 40 k-points, spin-polarised): from 3.0 min (4 steps) to 10 min (7 steps) on 16 vCPUs (Intel Xeon), summing to 41 min.", "r²SCAN single point with band energies, 3 runs (66 atoms, 40 k-points, spin-polarised): from 2.8 min (bands at 15 k-points) to 3.0 min (bands at 26 k-points) on 16 vCPUs (Intel Xeon), summing to 8.7 min.", "Together these used 13 vCPU-hours."]}}